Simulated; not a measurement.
{"material": "amorphous SiO₂/largely crystalline HfO₂ with an oxide layer of 50% Ba and 50% W", "family": "dipole layers between amorphous silica and largely crystalline hafnia", "design": {"dopant": "Ba", "codopant": "W", "share": 50}, "added_cations_1e14_per_cm2": {"Ba": 3.63, "W": 3.63}, "method": "Learned potentials made this structure. NEP89 quenched the two films, and PET-MAD relaxed them, and then, with every mass set to 25 u, melted the middle of the stack at 5000 K, held it at 3200 K for 4.5 ps, cooled it to 1400 K in 9 ps and then to 100 K, and relaxed it. r²SCAN at 500 eV (PAW, Γ point, dipole correction) then relaxed it for up to 12 steps, towards 0.12 eV/Å. Atoms tagged 0 stayed where the potentials put them, and those tagged 2 moved as one body. The undoped stacks' and crystalline oxides' values were calculated beforehand in the DFT code, with the same PAW files. A threshold shift is the vacuum step of a blank, which is the same stack with a layer of HfO₂, less this stack's.", "check_against_measurements": "This method missed its check: for six elements, differences between mean shifts were 0.32 V off, where 0.25 was allowed and predicting no change gives 0.44. That supports a large change's direction, and not its size. The other quantities are unchecked. No measured shift was compared for Ba. No measured shift was compared for W.", "limits": "There is no silicon channel, gate metal or fixed charge, and the layer was put at the interface by hand. The potentials have no explicit long-range electrostatics. PET-MAD's energies favour large dipoles more than r²SCAN's do, so it probably exaggerates differences between layers. The slab's free faces can set its gap. The melt's height is fixed by an assumed volume for each oxide, which the added thickness mostly repeats.", "note": "This is one small glass. Its step scatters from glass to glass by 0.6 to 1.2 V, depending on the layer, so only the mean of many is a prediction. A state's shares are as the DFT code divides it among the atoms, and another division would give other shares.", "zero_of_the_shifts": "The blank only adds HfO₂ to HfO₂, which should shift nothing, yet its vacuum step lies 0.26 ± 0.05 V from that of the stack with no layer, for an unknown cause. So the zero of these shifts is unsure by about that much, and those from the blank were mostly more negative than the measured ones.", "threshold_shift_of_all_cells_V": {"mean": -0.804, "standard_error": 0.086, "cells": 128, "mean_from_the_stack_with_no_layer": -0.54}, "r2SCAN": {"vacuum_step_hafnia_less_silica_eV": 0.814, "slab_gap_eV": 2.395, "highest_filled_state_shares": {"O": 0.95, "Si": 0.0, "Hf": 0.05, "W": 0.0, "Ba": 0.0}, "lowest_empty_state_shares": {"O": 0.39, "Si": 0.02, "Hf": 0.0, "W": 0.58, "Ba": 0.01}, "threshold_shift_V": -2.338, "largest_force_left_eV_per_angstrom": 1.679, "dopants": {"Ba": {"effective_coordination_number": 4.97, "oxygen_bond_angstrom": 2.653, "share_of_its_oxygens_on_Si": 0.1, "share_of_its_oxygens_on_Hf": 0.4}, "W": {"effective_coordination_number": 4.11, "oxygen_bond_angstrom": 1.8, "share_of_its_oxygens_on_Si": 0.18, "share_of_its_oxygens_on_Hf": 0.24}}, "Si_O_Si_bridges": 46, "oxygens_on_one_Si": 4, "O_O_bonds": 0}, "structure_from_the_learned_potentials": {"cell_angstrom": [10.5, 10.5, 30.0], "elements": "O Si Si O O O Si O O O O Si O Si Si O Si Si O O O Si Si O O O O O O O O O Si O O O Si Si O O O Si O O O O Si O Si O Si O O O O Si O O Si Si O O Si Si O O Si O Si O O O Hf O O Hf O O Hf O O O Hf Hf Hf O O Hf O O Hf O O Hf O O O Hf O O O O O O Hf Hf O O O O O O O O O O O Hf Hf O O O O O O Hf Hf O O Hf O O Hf Hf Hf O O O O Hf O Hf Hf Hf O O O O O O O W W O W Ba Ba O Ba O O Ba O O O O O W", "tags": "110111100111101011111011101101111001010000000011000001100111110010010000122122112221122122111222111111122111211212221221112122122211222221111221111111111111111111111111", "positions_angstrom": [[1.29, 2.361, 9.446], [1.564, 7.853, 9.138], [0.545, 3.571, 8.706], [2.872, 2.913, 14.451], [10.474, 4.49, 9.949], [8.112, 3.025, 11.939], [4.989, 2.07, 11.188], [4.433, 6.752, 5.119], [5.133, 9.379, 5.614], [9.526, 9.032, 10.426], [4.852, 5.494, 9.372], [10.003, 6.021, 10.16], [7.776, 0.444, 12.56], [8.955, 9.348, 6.755], [4.706, 9.827, 11.844], [5.259, 4.156, 5.174], [9.822, 8.296, 11.851], [7.373, 9.478, 13.123], [0.595, 9.045, 12.554], [6.012, 1.5, 10.067], [6.979, 5.522, 12.14], [8.358, 6.497, 8.009], [1.858, 9.594, 11.712], [5.529, 3.41, 11.878], [3.61, 2.395, 10.431], [4.256, 7.725, 7.556], [8.531, 6.355, 9.62], [10.204, 6.721, 11.611], [6.817, 6.023, 7.932], [4.743, 0.886, 12.284], [8.535, 8.413, 12.798], [5.962, 9.006, 12.448], [5.879, 0.067, 9.307], [9.848, 2.943, 7.731], [9.446, 10.3, 7.969], [3.311, 9.135, 12.301], [4.066, 5.213, 5.553], [2.075, 2.154, 10.835], [5.896, 3.523, 7.585], [5.955, 1.586, 5.659], [10.474, 4.151, 5.442], [6.244, 3.152, 6.039], [1.408, 8.662, 7.792], [2.59, 8.597, 5.551], [10.284, 9.016, 5.83], [8.441, 7.936, 7.329], [7.001, 4.11, 11.471], [9.102, 1.093, 10.351], [6.064, 0.06, 6.273], [7.864, 3.404, 5.852], [1.165, 8.214, 6.259], [2.559, 4.74, 5.105], [1.379, 4.453, 7.608], [7.314, 9.846, 9.4], [1.864, 0.682, 11.479], [1.242, 4.994, 6.056], [0.971, 6.608, 6.088], [2.74, 6.758, 9.382], [8.757, 1.562, 11.876], [8.89, 10.218, 9.51], [4.804, 9.72, 10.21], [7.009, 4.096, 9.834], [9.262, 3.897, 6.517], [3.867, 6.323, 8.346], [1.74, 8.938, 10.266], [5.434, 0.229, 7.773], [4.122, 8.143, 5.958], [0.306, 6.893, 9.081], [6.134, 4.733, 8.646], [9.126, 5.378, 7.159], [7.634, 10.082, 6.116], [3.843, 5.244, 7.152], [3.836, 2.308, 19.528], [5.546, 7.659, 23.078], [5.545, 10.382, 22.885], [0.259, 2.226, 19.412], [9.046, 7.658, 23.077], [7.298, 5.172, 24.84], [9.003, 4.88, 20.681], [8.978, 1.047, 19.364], [9.048, 10.382, 22.885], [0.295, 2.732, 24.89], [9.046, 3.879, 24.466], [7.238, 2.284, 19.722], [0.282, 7.54, 19.684], [3.795, 5.173, 24.84], [9.044, 2.408, 23.077], [3.854, 7.581, 19.473], [3.795, 7.981, 24.892], [7.296, 2.731, 24.895], [9.078, 10.123, 20.773], [0.312, 8.97, 21.117], [7.317, 6.292, 21.163], [9.047, 9.128, 24.468], [0.296, 7.98, 24.891], [0.297, 10.423, 24.842], [5.562, 6.279, 19.242], [2.037, 4.87, 20.731], [5.599, 3.482, 19.206], [9.644, 9.451, 16.21], [5.57, 8.742, 19.27], [7.34, 9.006, 20.969], [0.306, 6.266, 21.249], [0.295, 5.173, 24.84], [2.047, 3.878, 24.466], [7.307, 7.584, 19.488], [5.869, 2.645, 15.337], [9.16, 8.766, 19.195], [7.296, 10.421, 24.842], [3.773, 1.044, 21.21], [4.066, 0.461, 15.397], [9.048, 5.132, 22.882], [3.81, 3.768, 20.972], [2.047, 10.381, 22.885], [5.547, 5.133, 22.884], [5.547, 2.408, 23.079], [7.289, 3.748, 21.1], [5.547, 3.879, 24.467], [7.296, 6.544, 23.366], [1.94, 8.724, 19.157], [0.33, 1.003, 21.195], [2.072, 3.464, 19.212], [2.047, 2.407, 23.077], [0.283, 2.168, 17.417], [3.796, 2.732, 24.893], [3.796, 1.292, 23.368], [5.542, 4.918, 20.718], [7.297, 7.98, 24.894], [2.045, 5.132, 22.884], [2.046, 9.128, 24.467], [2.071, 0.938, 19.224], [3.767, 6.291, 21.157], [0.295, 6.543, 23.366], [5.547, 9.129, 24.468], [0.295, 1.292, 23.367], [2.046, 7.659, 23.075], [3.796, 10.422, 24.843], [3.764, 9.007, 20.95], [1.952, 6.192, 19.17], [2.036, 10.134, 20.768], [7.27, 1.005, 21.287], [7.295, 1.293, 23.368], [3.796, 6.544, 23.366], [5.541, 10.122, 20.76], [7.431, 0.428, 17.13], [0.144, 3.438, 14.762], [3.928, 7.88, 17.362], [7.152, 9.465, 14.718], [1.296, 0.812, 14.512], [3.675, 2.41, 17.287], [9.119, 6.265, 19.212], [3.575, 6.92, 15.88], [1.077, 2.352, 13.748], [3.871, 5.184, 16.077], [4.198, 2.179, 15.591], [4.652, 6.177, 12.271], [1.678, 10.214, 16.912], [0.219, 3.779, 20.825], [8.564, 2.675, 16.42], [1.683, 3.13, 12.067], [4.394, 7.466, 14.408], [1.515, 4.461, 16.951], [5.549, 1.02, 19.32], [8.812, 3.511, 19.024], [7.384, 7.966, 17.314], [10.086, 1.674, 12.766], [1.822, 7.043, 15.724], [7.915, 9.404, 16.419]]}, "structure_after_r2SCAN": {"cell_angstrom": [10.5, 10.5, 30.0], "elements": "O Si Si O O O Si O O O O Si O Si Si O Si Si O O O Si Si O O O O O O O O O Si O O O Si Si O O O Si O O O O Si O Si O Si O O O O Si O O Si Si O O Si Si O O Si O Si O O O Hf O O Hf O O Hf O O O Hf Hf Hf O O Hf O O Hf O O Hf O O O Hf O O O O O O Hf Hf O O O O O O O O O O O Hf Hf O O O O O O Hf Hf O O Hf O O Hf Hf Hf O O O O Hf O Hf Hf Hf O O O O O O O W W O W Ba Ba O Ba O O Ba O O O O O W", "tags": "110111100111101011111011101101111001010000000011000001100111110010010000122122112221122122111222111111122111211212221221112122122211222221111221111111111111111111111111", "positions_angstrom": [[1.296, 2.366, 9.437], [1.589, 7.872, 9.149], [0.545, 3.571, 8.706], [2.44, 3.585, 14.47], [10.473, 4.518, 9.924], [8.068, 3.053, 11.935], [4.991, 2.113, 11.161], [4.433, 6.752, 5.119], [5.133, 9.379, 5.614], [9.589, 9.096, 10.425], [4.853, 5.492, 9.36], [10.013, 6.048, 10.17], [7.843, 0.49, 12.588], [8.955, 9.348, 6.755], [4.793, 9.877, 11.932], [5.259, 4.156, 5.174], [9.866, 8.35, 11.856], [7.478, 9.549, 13.256], [0.656, 9.089, 12.542], [6.002, 1.526, 10.033], [6.996, 5.564, 12.131], [8.358, 6.497, 8.009], [1.932, 9.64, 11.721], [5.507, 3.471, 11.843], [3.616, 2.445, 10.407], [4.256, 7.725, 7.556], [8.545, 6.38, 9.614], [10.228, 6.766, 11.607], [6.817, 6.023, 7.932], [4.79, 0.953, 12.28], [8.57, 8.46, 12.775], [6.014, 9.095, 12.644], [5.896, 0.07, 9.321], [9.848, 2.943, 7.731], [9.446, 10.3, 7.969], [3.374, 9.193, 12.361], [4.066, 5.213, 5.553], [2.084, 2.208, 10.842], [5.896, 3.523, 7.585], [5.955, 1.586, 5.659], [10.474, 4.151, 5.442], [6.244, 3.152, 6.039], [1.408, 8.662, 7.792], [2.59, 8.597, 5.551], [10.284, 9.016, 5.83], [8.441, 7.936, 7.329], [6.989, 4.156, 11.462], [9.022, 1.154, 10.282], [6.064, 0.06, 6.273], [7.864, 3.404, 5.852], [1.165, 8.214, 6.259], [2.559, 4.74, 5.105], [1.379, 4.453, 7.608], [7.324, 9.837, 9.376], [1.932, 0.718, 11.462], [1.242, 4.994, 6.056], [0.971, 6.608, 6.088], [2.732, 6.739, 9.371], [8.76, 1.613, 11.828], [8.89, 10.24, 9.51], [4.896, 9.707, 10.293], [7.024, 4.119, 9.825], [9.262, 3.897, 6.517], [3.867, 6.323, 8.346], [1.845, 8.938, 10.282], [5.434, 0.229, 7.773], [4.122, 8.143, 5.958], [0.314, 6.934, 9.101], [6.134, 4.733, 8.646], [9.126, 5.378, 7.159], [7.634, 10.082, 6.116], [3.843, 5.244, 7.152], [3.095, 2.853, 19.47], [4.786, 8.179, 22.948], [4.785, 10.902, 22.754], [-0.453, 2.779, 19.316], [8.285, 8.178, 22.946], [6.537, 5.692, 24.709], [8.259, 5.425, 20.578], [8.232, 1.639, 19.223], [8.288, 10.902, 22.755], [-0.465, 3.251, 24.759], [8.286, 4.399, 24.336], [6.502, 2.862, 19.616], [-0.478, 8.07, 19.464], [3.035, 5.693, 24.71], [8.284, 2.928, 22.946], [3.081, 8.12, 19.379], [3.035, 8.501, 24.761], [6.535, 3.251, 24.765], [8.286, 10.696, 20.607], [-0.522, 9.506, 20.866], [6.542, 6.805, 21.031], [8.287, 9.648, 24.338], [-0.464, 8.5, 24.761], [-0.464, 10.943, 24.712], [4.784, 6.803, 19.115], [1.27, 5.423, 20.613], [4.84, 4.028, 19.114], [9.64, 9.161, 16.636], [4.763, 9.282, 19.095], [6.598, 9.523, 20.785], [-0.44, 6.834, 21.083], [-0.466, 5.693, 24.71], [1.286, 4.398, 24.336], [6.477, 8.067, 19.356], [5.39, 3.603, 15.554], [8.335, 9.402, 18.839], [6.535, 10.941, 24.712], [3.04, 1.549, 21.087], [3.846, 1.299, 15.267], [8.287, 5.652, 22.752], [3.047, 4.308, 20.893], [1.286, 10.901, 22.755], [4.786, 5.653, 22.753], [4.786, 2.928, 22.949], [6.546, 4.278, 21.005], [4.786, 4.399, 24.336], [6.535, 7.064, 23.236], [1.257, 9.252, 19.058], [-0.439, 1.527, 21.063], [1.345, 4.024, 19.102], [1.286, 2.927, 22.947], [-0.348, 2.764, 17.32], [3.036, 3.252, 24.762], [3.035, 1.812, 23.238], [4.781, 5.437, 20.616], [6.536, 8.5, 24.763], [1.285, 5.652, 22.753], [1.286, 9.648, 24.337], [1.326, 1.481, 19.16], [2.983, 6.83, 21.006], [-0.465, 7.063, 23.235], [4.786, 9.649, 24.338], [-0.466, 1.812, 23.236], [1.285, 8.179, 22.945], [3.036, 10.942, 24.713], [3.025, 9.527, 20.858], [1.133, 6.723, 18.996], [1.279, 10.646, 20.674], [6.53, 1.526, 21.138], [6.535, 1.813, 23.238], [3.035, 7.064, 23.235], [4.792, 10.656, 20.624], [7.406, 0.7, 16.934], [-0.349, 3.819, 14.467], [3.08, 8.233, 17.177], [7.468, 9.516, 14.846], [1.017, 1.334, 14.656], [2.963, 2.778, 17.309], [8.347, 6.866, 19.131], [3.313, 7.029, 15.85], [0.835, 2.775, 13.715], [3.42, 5.319, 16.413], [3.747, 2.964, 15.719], [4.677, 6.257, 12.398], [1.504, 10.732, 16.91], [-0.521, 4.318, 20.724], [7.966, 3.094, 16.286], [1.692, 3.254, 12.005], [4.54, 7.34, 14.631], [0.765, 5.025, 16.844], [4.831, 1.554, 19.178], [8.08, 4.095, 18.912], [6.773, 8.236, 17.278], [10.165, 1.776, 12.558], [1.783, 7.017, 15.028], [7.886, 9.515, 16.717]]}, "run_times": ["melt and quench of 2 cells with the learned potential PET-MAD, 64 runs (168 atoms): 2,217 to 6,016 s each on 4 vCPUs (AMD EPYC, Intel Xeon).", "r²SCAN relaxation, 128 runs (168 atoms): 144 to 1,282 s each on 16 vCPUs (AMD EPYC, Intel Xeon).", "HSE06 single point, 4 runs (168 atoms): 447 to 1,241 s each on 16 vCPUs (AMD EPYC, Intel Xeon)."]}